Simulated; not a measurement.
{"formula": "Rb3MgH5", "space_group": "I4/mcm", "property": "elastic stiffness", "method": {"name": "r²SCAN, from the stresses under strains of about 1% with the atoms relaxed, at 0 K", "program": "dft", "known_error": "In our tests of r²SCAN on semiconductors and insulators without moments, the bulk modulus was typically 6% from the measured one (167 crystals), and the shear modulus 4%, mostly too high (57)."}, "notes": ["The constants are the independent ones, in Voigt's notation, with x along a and y in the plane of a and b.", "The first three moduli are a polycrystal's, as Hill's means of Reuss's and Voigt's bounds, and they give the sound speeds and the Debye temperature. The hydrostatic bulk modulus is a single crystal's, in the limit of zero pressure. The minimum conductivity is Cahill's estimate of what vibrations alone would carry in the same solid fully disordered, at high temperature, and isn't the crystal's.", "An elastically stable crystal can still have unstable vibrations.", "The remaining notes are on the crystal's structure and ground state.", "The gap in r²SCAN is typically 20 to 30% too narrow, by our tests."], "structure": {"cell": {"a": 7.885, "c": 12.296}, "sites": [["Rb", "4a", 0, 0, 0.25], ["Rb", "8h", 0.1794, 0.6794, 0], ["Mg", "4b", 0, 0.5, 0.25], ["H", "4c", 0, 0, 0], ["H", "16l", 0.1308, 0.6308, 0.3418]], "relaxed_in": "r²SCAN", "starting_structure": "a calculated one from the Materials Project"}, "values": {"bulk_modulus_GPa": 14.1, "shear_modulus_GPa": 10.2, "young_modulus_GPa": 24.7, "poisson_ratio": 0.21, "elastically_stable": true, "elastic_constants_GPa": {"C11": 24.5, "C12": 6.2, "C13": 9.6, "C33": 28.2, "C44": 12.3, "C66": 9.9}, "density_g_per_cm3": 2.48, "hydrostatic_bulk_modulus_GPa": 14.0, "bulk_modulus_bounds_GPa": [14.0, 14.2], "shear_modulus_bounds_GPa": [10.1, 10.4], "universal_anisotropy_index": 0.16, "bulk_over_shear_modulus": 1.38, "young_moduli_along_x_y_z_GPa": [20.8, 20.8, 22.2], "linear_compressibilities_along_x_y_z_per_TPa": [27.3, 27.3, 16.9], "longitudinal_sound_speed_km_per_s": 3.34, "transverse_sound_speed_km_per_s": 2.03, "mean_sound_speed_km_per_s": 2.24, "debye_temperature_K": 241, "minimum_lattice_thermal_conductivity_W_per_m_K": 0.54}, "ground_state": {"method": "r²SCAN", "program": "dft", "energy_above_hull_meV_per_atom": 15, "magnetic_order": "none"}, "run_times": {"this_property": ["r²SCAN relaxation in a fixed cell for the elastic constants, 5 runs (18 atoms, 75 k-points): from 8 s (1 step) to 14 s (3 steps) on 16 vCPUs (AMD EPYC), summing to 56 s."]}}